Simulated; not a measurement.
{"property": "core-level binding energies and their shifts (XPS)", "surface": "α-cristobalite SiO₂(101) with 4.9 Si–H per nm²", "species": "The face's own top atoms, with nothing added.", "structure_from": "r²SCAN+rVV10 in our DFT code relaxed it.", "series": ["Core levels of α-cristobalite SiO₂(101), changing how the surface is ended"], "slab": "The slab was cut from the bulk crystal, with two sheets of tetrahedra. Its lowest layers are held at the bulk's places, and their cut bonds are capped with H. Its top was annealed with the learned potential PET-MAD-S 1.6, and r²SCAN+rVV10 then chose among several forms. Here its cell has 56 O, 32 Si and 16 H in all, on 1.63 nm².", "definition": "A binding energy is the energy that takes one electron out of that atom's core shell, with the other electrons relaxed and the nuclei held, as in the main line of an X-ray photoelectron spectrum (XPS). It counts from the clean face's vacuum level, with the substrate's own lines held where they are on the clean face, as spectra are aligned in practice. A measured spectrum counts from the sample's Fermi level, and so lies several eV lower, so it's the distances between the lines here, the substrate's included, that compare with one. A shift is this line less the other, so that a positive one is a higher binding energy. Its initial-state part is the change in the depth of the shell's Kohn–Sham level without a hole, and its final-state part is the rest, which is negative where the hole is better screened. Satellites, multiplets and vibrations are left out.", "method": "Plane-wave PAW DFT in VASP 6.6.1, in r²SCAN, HSE06 and PBEsol, all on that one structure, with a cutoff of 450 eV, real-space projectors, Gaussian smearing of 0.05 eV, the Γ point, and the Coulomb kernel cut off across the vacuum. The PAW files are O, Si_GW and H. Each energy is the difference of two self-consistent total energies, with and without the hole (ΔSCF). The hole is spherical and has no spin, and the rest of the core is frozen. The runs have no spin. The electron leaves the slab. Our own classical correction turns the thin slab, with a hole in every cell, into a thick solid with one hole. It treats the hole as a charge in a layered dielectric (after Komsa and Pasquarello, Phys. Rev. Lett. 110, 095505, 2013), whose permittivity is the slab's own answer to a field in r²SCAN. With a hole the bands' fillings are held, with few or no empty bands, so VASP's warnings of too few bands and of their order are expected. The energy is minimised until a step gains under 3 meV, or for at most 16 steps (twice, if those still gain over 30), in PBEsol from the ground state's orbitals, and then in each other functional from the last one's. That aims at the state which grows out of the ground state, though where the hole pulls an empty level down, electrons can drift into it. Charges are Bader's, from critic2, and count the hole's own. They're only a rough guide to a shift, since a hole makes its atom's basin swell, and the border between two atoms of one element moves easily. A bond here is a distance within about 0.4 Å of the sum of two covalent radii.", "scale": "The calculation gives only differences, so each functional is made to match one measured line of each element, which no shift depends on: Si 2p3/2 at 107.1 eV in SiH4 gas (our estimate from the 107.3 eV that Ozaki et al., 2016 give for Si 2p, which we take for the doublet's centre); O 1s at 539.9 eV in H2O gas (as given by Ozaki et al., 2016).", "known_errors": "Our lab check was on OH, water and small molecules on oxides, half of them on TiO₂. r²SCAN missed 14 measured shifts between two lines of one element in one sample by 0.30 eV on average, or 11% of their mean size (HSE06 by 0.31 eV and PBEsol by 0.29 eV), and by 1.1 at most, and had the right sign in 14 of the 14 of 0.2 eV or more. It missed 4 distances between lines of unlike elements by 0.34 eV on average, or 0.16% (HSE06 by 0.26 eV and PBEsol by 0.53 eV), and by 0.5 at most. That met our own marks. It had no case like this one, with such a species on this sort of substrate, so these values' errors may be larger. On the molecules by which we chose the PAW files, r²SCAN's shifts differed on average from those of all-electron PySCF, whose whole core relaxes, by 0.18 eV for Si (7%; 6 molecules; 0.11 eV in the final-state part alone) and 0.03 eV for O (2%; 8 molecules; 0.05 eV in the final-state part alone). In tests on a few insulators and semiconductors, a line moved by 0.03 eV on average and 0.16 at most with the holes twice as far apart, at the same coverage (21 holes, in PBEsol); by 0.03 eV on average and 0.10 at most with a thicker slab (9 holes, in PBEsol); by 0.01 eV on average and 0.08 at most with a finer k-mesh (15 holes, in PBEsol); by 0.03 eV on average and 0.13 at most with a cutoff of 600 eV and exact projectors (9 holes, in r²SCAN). Between our thin slabs of one compound, the distance of the substrate's own lines from each other varies by up to about 0.4 eV (0.7 in SrTiO₃). A line also depends on its structure: bonds 0.02 Å shorter moved one molecule's Hf 4f by 0.22 eV.", "substrate": {"about": "Its own lines are of a hole on one atom near the clean slab's middle, which is only 3 Å under its outermost atoms, moved by their initial-state shifts to the mean of that element's atoms there.", "binding_energy_eV": {"Si 2p3/2": {"r²SCAN": 108.38, "HSE06": 108.35, "PBEsol": 108.14}, "O 1s": {"r²SCAN": 537.73, "HSE06": 537.63, "PBEsol": 537.71}}, "electronic_permittivity_in_the_slab's_middle_in_r²SCAN": 2.2}, "lines": [{"line": "Si 2p3/2", "atom": "Si1", "which_is": "Si bonded to H and 3 O", "atoms_like_it_with_itself": 4, "bond_lengths_ang": {"H": [1.47], "O": [1.62, 1.62, 1.62]}, "height_over_the_clean_face's_outermost_heavy_atom_ang": 0.0, "binding_energy_eV": {"r²SCAN": 108.0, "HSE06": 108.0, "PBEsol": 107.81}, "shifts": [{"from": "the substrate's own line", "eV": {"r²SCAN": -0.37, "HSE06": -0.36, "PBEsol": -0.32}, "initial-state_part_in_r²SCAN_eV": -0.43, "final-state_part_in_r²SCAN_eV": 0.06}], "in_r²SCAN": {"bader_charge_without_and_with_the_hole_e": [3.1, 3.06], "correction_for_the_hole's_images_already_included_eV": 1.92}}, {"line": "O 1s", "atom": "O2", "which_is": "O bonded to 2 Si", "atoms_like_it_with_itself": 4, "bond_lengths_ang": {"Si": [1.61, 1.62]}, "height_over_the_clean_face's_outermost_heavy_atom_ang": 0.0, "binding_energy_eV": {"r²SCAN": 537.81, "HSE06": 537.73, "PBEsol": 537.81}, "shifts": [{"from": "the substrate's own line", "eV": {"r²SCAN": 0.08, "HSE06": 0.1, "PBEsol": 0.11}, "initial-state_part_in_r²SCAN_eV": -0.05, "final-state_part_in_r²SCAN_eV": 0.13}], "in_r²SCAN": {"bader_charge_without_and_with_the_hole_e": [-1.62, -0.89], "correction_for_the_hole's_images_already_included_eV": 1.9}}, {"line": "Si 2p3/2", "atom": "Si3", "which_is": "Si bonded to 4 O", "atoms_like_it_with_itself": 4, "bond_lengths_ang": {"O": [1.61, 1.61, 1.62, 1.62]}, "height_over_the_clean_face's_outermost_heavy_atom_ang": -1.0, "binding_energy_eV": {"r²SCAN": 108.4, "HSE06": 108.38, "PBEsol": 108.16}, "shifts": [{"from": "the substrate's own line", "eV": {"r²SCAN": 0.02, "HSE06": 0.02, "PBEsol": 0.03}, "initial-state_part_in_r²SCAN_eV": -0.01, "final-state_part_in_r²SCAN_eV": 0.03}], "in_r²SCAN": {"bader_charge_without_and_with_the_hole_e": [3.23, 3.52], "correction_for_the_hole's_images_already_included_eV": 1.85}}, {"line": "Si 2p3/2", "atom": "Si4", "which_is": "Si bonded to H and 3 O", "atoms_like_it_with_itself": 4, "bond_lengths_ang": {"H": [1.47], "O": [1.62, 1.62, 1.62]}, "height_over_the_clean_face's_outermost_heavy_atom_ang": -0.5, "binding_energy_eV": {"r²SCAN": 108.01, "HSE06": 107.99, "PBEsol": 107.81}, "shifts": [{"from": "the substrate's own line", "eV": {"r²SCAN": -0.37, "HSE06": -0.36, "PBEsol": -0.33}, "initial-state_part_in_r²SCAN_eV": -0.4, "final-state_part_in_r²SCAN_eV": 0.03}], "in_r²SCAN": {"bader_charge_without_and_with_the_hole_e": [3.1, 3.05], "correction_for_the_hole's_images_already_included_eV": 1.89}}, {"line": "O 1s", "atom": "O5", "which_is": "O bonded to 2 Si", "atoms_like_it_with_itself": 16, "bond_lengths_ang": {"Si": [1.62, 1.62]}, "height_over_the_clean_face's_outermost_heavy_atom_ang": -0.4, "binding_energy_eV": {"r²SCAN": 537.79, "HSE06": 537.7, "PBEsol": 537.78}, "shifts": [{"from": "the substrate's own line", "eV": {"r²SCAN": 0.06, "HSE06": 0.07, "PBEsol": 0.07}, "initial-state_part_in_r²SCAN_eV": 0.0, "final-state_part_in_r²SCAN_eV": 0.06}], "in_r²SCAN": {"bader_charge_without_and_with_the_hole_e": [-1.63, -0.9], "correction_for_the_hole's_images_already_included_eV": 1.89}}, {"line": "O 1s", "atom": "O6", "which_is": "O bonded to 2 Si", "atoms_like_it_with_itself": 4, "bond_lengths_ang": {"Si": [1.62, 1.62]}, "height_over_the_clean_face's_outermost_heavy_atom_ang": -1.5, "binding_energy_eV": {"r²SCAN": 537.73, "HSE06": 537.63, "PBEsol": 537.71}, "why_no_shift": "In this thin slab it's one of the atoms that set the substrate's own line.", "in_r²SCAN": {"bader_charge_without_and_with_the_hole_e": [-1.62, -0.9], "correction_for_the_hole's_images_already_included_eV": 1.85}}, {"line": "Si 2p3/2", "atom": "Si7", "which_is": "Si bonded to 4 O", "atoms_like_it_with_itself": 4, "bond_lengths_ang": {"O": [1.61, 1.61, 1.62, 1.62]}, "height_over_the_clean_face's_outermost_heavy_atom_ang": -1.5, "binding_energy_eV": {"r²SCAN": 108.37, "HSE06": 108.34, "PBEsol": 108.13}, "why_no_shift": "In this thin slab it's one of the atoms that set the substrate's own line.", "in_r²SCAN": {"bader_charge_without_and_with_the_hole_e": [3.23, 3.52], "correction_for_the_hole's_images_already_included_eV": 1.84}}], "agreement_of_the_functionals": {"shifts_whose_sign_they_agree_on": 2, "shifts_whose_sign_they_disagree_on": 0, "other_shifts_within_0.1_eV_of_zero_in_one_or_more": 3, "their_mean_span": "0.03 eV, or 15% of the shifts' mean size"}, "structure": {"about": "In Å, with z along the outward normal. The atoms with lines are numbered, and the slab's nearest atoms follow.", "cell_ang": [[12.857, 0.0, 0.0], [-2.052, 12.692, 0.0], [0.0, 0.0, 19.0]], "atoms": ["Si1 0.00 0.00 0.00", "O2 5.02 -2.20 0.02", "Si3 0.61 -7.79 -1.00", "Si4 5.26 1.45 -0.48", "O5 2.41 -2.32 -0.42", "O6 5.86 2.56 -1.50", "Si7 4.94 -5.53 -1.50", "H 5.30 1.97 0.90", "H -0.18 -0.54 1.35", "O 5.50 -5.25 -2.99", "O 3.90 -4.36 -1.09", "Si 6.02 -1.44 -1.00", "O 2.08 -8.46 -0.92", "O -0.38 -8.55 0.02", "O 0.01 -7.94 -2.49", "O 4.19 -6.96 -1.50", "Si 1.21 -2.35 -1.50", "Si 6.61 3.99 -1.50", "O 0.17 -1.19 -1.09", "O 3.75 1.06 -0.92", "O 0.76 -6.23 -0.58", "O 6.16 0.11 -0.58", "O 6.14 -5.50 -0.42", "O -1.32 0.85 -0.42", "Si 3.73 -3.17 0.00", "O 1.30 0.97 0.02", "H 3.55 -3.71 1.35", "O 5.41 -1.60 -2.49", "O 7.18 4.26 -2.99", "O 7.48 -2.11 -0.92", "O 5.57 5.16 -1.09"]}, "run_times": ["the ground state of a slab in VASP, in PBEsol and then r²SCAN and then HSE06, with its answer to a field (104 atoms): 1,107 s on 16 vCPUs (Intel Xeon).", "a core hole of a slab in VASP, in PBEsol and then r²SCAN and then HSE06, 9 runs (104 atoms): 437 to 1,238 s each on 16 vCPUs (AMD EPYC, Intel Xeon)."]}